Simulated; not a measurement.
{"formula": "(NH4)3Ga2(PO4)3", "space_group": "C2/c", "property": "spin–orbit splittings at the band edges", "method": {"name": "r²SCAN with spin–orbit coupling", "program": "dft", "known_error": "In our tests on 11 semiconductors with no atom heavier than tellurium, r²SCAN's split-off energies were typically 5% under the measured ones (in Carrier and Wei, arXiv:cond-mat/0403409), while its gaps are usually too narrow, and its spin splittings have had only one test against measurement (Sakano et al., arXiv:1205.3005)."}, "notes": ["The bands, and so the gap, were made self-consistent with spin–orbit coupling, with no atom moved.", "The crystal has an inversion, which with time reversal keeps every level twofold, so no band's spins are split.", "The remaining notes are on the crystal's structure and ground state.", "The gap in r²SCAN is typically 20 to 30% too narrow, by our tests."], "values": {"r²SCAN_gap_without_the_coupling_eV": 5.03, "r²SCAN_gap_with_the_coupling_eV": 5.03, "valence_top_at": "Γ", "conduction_bottom_at": "Γ", "valence_spin_splitting_meV": 0, "valence_spin_splitting_coefficient_α_eV_Å": 0, "conduction_spin_splitting_meV": 0, "conduction_spin_splitting_coefficient_α_eV_Å": 0}, "structure": {"cell": {"a": 13.373, "b": 10.222, "c": 9.063, "beta": 110.59}, "sites": [["N", "4e", 0, 0.0975, 0.25], ["N", "8f", 0.1112, 0.2047, 0.9605], ["H", "8f", 0.0415, 0.0347, 0.1998], ["H", "8f", 0.0322, 0.1758, 0.9351], ["H", "8f", 0.0527, 0.1548, 0.3335], ["H", "8f", 0.1125, 0.2568, 0.864], ["H", "8f", 0.1379, 0.2655, 0.0569], ["H", "8f", 0.1592, 0.1228, 0.978], ["Ga", "8f", 0.1669, 0.4249, 0.5781], ["P", "4e", 0, 0.505, 0.25], ["P", "8f", 0.2083, 0.1246, 0.6613], ["O", "8f", 0.0508, 0.4121, 0.3913], ["O", "8f", 0.0805, 0.404, 0.715], ["O", "8f", 0.0925, 0.1023, 0.6443], ["O", "8f", 0.2147, 0.4139, 0.1713], ["O", "8f", 0.2315, 0.0444, 0.5336], ["O", "8f", 0.2369, 0.2702, 0.6548]], "relaxed_in": "r²SCAN", "starting_structure": "a calculated one from the Materials Project"}, "ground_state": {"method": "r²SCAN", "program": "dft", "energy_above_hull_meV_per_atom": 0, "magnetic_order": "none"}, "notes_on_the_results": {"notes": ["Without the coupling, neither edge is a threefold level that lies clear of the other bands, so no split-off energy is given."]}, "run_times": {"this_property": ["r²SCAN+SOC single point with band energies (64 atoms, 18 k-points, with a search for the band edges over many further k-points): 41 s on 16 vCPUs (AMD EPYC)."]}}